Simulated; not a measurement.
{"formula": "Ca2Ir3O8", "space_group": "R-3m", "property": "relaxed structure and formation energy", "method": {"name": "r²SCAN", "program": "our DFT code", "known_error": "On oxides and halides in our tests, it missed measured formation enthalpies by 0.07 eV per atom and volumes by 1% on average. Its competing phases and elements may have used any of our builds. Put on one zero, their energies agreed within 0.13 meV per atom in nine of ten, but about one magnetic run in fifty ended in another state."}, "notes": ["A learned potential took the relaxation's first steps, and DFT finished it. No distortion of lower symmetry was looked for, except any that an order of spins or orbitals brings, so the crystal may be unstable against one.", "The values with spin–orbit coupling rest on a further run, with no atom moved and the spins started along c. All the others leave it out. In our tests on six compounds, our DFT code and VASP differed by 0.01 eV per atom on average in the coupling's effect on the formation energy.", "The hull is built from a list of measured and predicted phases of these elements, in the same method. Most of those were relaxed by a learned potential and then loosely by DFT, which in a few left the potential's cell as it was.", "In our tests the cohesive energies of 22 transition metals missed by 0.4 eV per atom on average, and a compound carries its elements' errors in proportion.", "A label such as O1 counts that element's sites, in the structure's order.", "The formation energy is relative to fcc Ca, fcc Ir and O₂ molecules.", "Without a U, r²SCAN can turn an insulating oxide or halide with moments into a metal.", "r²SCAN can give a metal moments that are too large, or that the real one lacks, and can choose the wrong order."], "caution": "Some of these results are doubtful; see the notes after them.", "structure": {"cell": {"a": 6.268, "c": 14.942}, "sites": [["Ca", "6c", 0, 0, 0.354], ["Ir", "9d", 0.5, 0, 0.5], ["O", "6c", 0, 0, 0.1054], ["O", "18h", 0.1488, 0.8512, 0.235]], "relaxed_in": "r²SCAN", "before_relaxation": {"source": "a calculated one, made by putting other elements into a structure from the Materials Project or the Crystallography Open Database and relaxing it with the learned potential PET-OMat", "space_group": "R-3m", "cell": {"a": 6.346, "c": 15.012}, "sites": [["Ca", "6c", 0, 0, 0.3552], ["Ir", "9d", 0.5, 0, 0.5], ["O", "6c", 0, 0, 0.1037], ["O", "18h", 0.1486, 0.8514, 0.235]]}}, "values": {"formation_energy_eV_per_atom": -1.625, "energy_above_hull_meV_per_atom": 56, "cohesive_energy_eV_per_atom": 5.34, "band_gap_eV": 0.0, "states_at_fermi_level_per_eV_per_atom": 0.23, "unenhanced_sommerfeld_coefficient_mJ_per_K2_per_mol_of_atoms": 0.54, "density_g_per_cm3": 7.69, "volume_Å3_per_atom": 13.03, "magnetic_order": "ferromagnetic", "kind_of_order_is_decided_in_this_method": false, "net_moment_μB_per_formula_unit": 0.99, "formation_energy_with_spin_orbit_eV_per_atom": -1.656, "band_gap_with_spin_orbit_eV": 0.0, "states_at_fermi_level_with_spin_orbit_per_eV_per_atom": 0.43, "dimensions_of_bonding": 3, "is_polar": false, "nearest_neighbours_Å": {"Ir–O": 2.0, "Ca–O": 2.31}, "neighbours": {"Ca": "6 O (3 at 2.31 and 3 at 2.40 Å) [distorted CaO₆ trigonal prism]", "Ir": "6 O (4 at 2.00 and 2 at 2.03 Å) [IrO₆ octahedron, angles 78 to 102°]", "O1": "3 Ir at 2.03 Å", "O2": "2 Ir at 2.00 Å (103° apart) and 2 Ca at 2.31 and 2.40 Å"}, "shortest_distances_of_other_pairs_Å": {"Ir–Ir": 3.13, "Ca–Ir": 3.33, "Ca–Ca": 3.67}, "lowest_mixture_of_other_formulas": [{"formula": "CaIrO3", "space_group": "Cmcm", "share_of_atoms": 0.769, "formation_energy_eV_per_atom": -1.9, "structure_is_from": "the Materials Project"}, {"formula": "IrO2", "space_group": "P4_2/mnm", "share_of_atoms": 0.231, "formation_energy_eV_per_atom": -0.949, "structure_is_from": "the Materials Project"}], "energy_above_that_mixture_meV_per_atom": 56}, "notes_on_the_results": {"notes": ["The states at the Fermi level are averaged over about 0.1 eV. Its bands overlap so little that this average may be what gives it most of them, so they and the Sommerfeld coefficient are only rough.", "Through its 6 O, Ca shares edges with 3 Ca and 3 Ir, and corners with 6 Ir. Through its 6 O, Ir shares edges with 2 Ca and 4 Ir, and corners with 4 Ca.", "Another structure of this formula, one built by analogy with a form of Ca₂Co₃O₈, in space group C2/m, lies 1 meV per atom above the crystal, which counts as a tie, and has nearly the same volume.", "The magnetic order is undecided, since a rougher run with opposed spins, which are slight within the atomic spheres, ended near or below parallel spins and wasn't followed up.", "It has no gap, as the valence and conduction bands overlap, by at least 0.13 eV.", "With spin–orbit coupling it has no gap, as the valence and conduction bands, of both spins together, overlap by at least 0.17 eV. Without it there is none, as they overlap by at least 0.14 eV. The two overlaps come from different k-points, so a change in them needn't all be the coupling's."]}, "run_times": {"relaxation_and_ground_state": ["The learned potential PET-MAD, first guess at the structure, which DFT may not use (13 atoms): 10 s on 4 vCPUs (Intel Xeon).", "Our DFT code, r²SCAN single point, 4 runs (13 atoms): from 5 s (196 k-points, light settings) to 16 s (196 k-points, spin-polarised, light settings) on 4 vCPUs (AMD EPYC), summing to 39 s.", "Our DFT code, r²SCAN single point, 6 runs (spin-polarised): from 9 s (26 atoms, 98 k-points, light settings) to 21 s (26 atoms, 108 k-points, light settings) on 16 vCPUs (AMD EPYC), summing to 88 s.", "Our DFT code, r²SCAN relaxation, 4 runs (spin-polarised): from 10 s (13 atoms, 6×6×6 k-mesh, 6 steps) to 48 s (26 atoms, 256 k-points, 2 steps) on 16 vCPUs (AMD EPYC), summing to 2.3 min.", "Our DFT code, r²SCAN single point with band energies, 4 runs (13 atoms, 8×8×8 k-mesh, spin-polarised): from 10 s (bands at 18 k-points) to 27 s (bands at 507 k-points) on 16 vCPUs (AMD EPYC), summing to 66 s.", "Our DFT code, r²SCAN single point with density of states (13 atoms, 5×5×5 k-mesh, 10×10×10 k-mesh for the density of states, spin-polarised): 10 s on 16 vCPUs (AMD EPYC).", "Our DFT code, r²SCAN+SOC single point with density of states (13 atoms, 5×5×5 k-mesh, 10×10×10 k-mesh for the density of states): 83 s on 16 vCPUs (AMD EPYC).", "Our DFT code, r²SCAN+SOC single point with band energies (13 atoms, 5×5×5 k-mesh, bands at 17 k-points): 38 s on 16 vCPUs (AMD EPYC).", "Together these used 1.9 vCPU-hours."]}}